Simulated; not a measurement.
{"series": "XPS shifts: oxygen vacancies in amorphous In–Ga–Zn oxides with In:Zn = 1:1", "what_changes": "Ga's share of the cations, and the rate of cooling where the members' names differ in it", "about": "These values are gathered from the members' own records, and the series may have further members that aren't given here. A pair of members is compared in the methods that have both. The methods disagree on it if two put it in opposite orders, each by more than any stated margin, and it's otherwise too close to tell if one is within that margin. Signs are counted likewise. A percentage is null where the mean size is within the margin. Agreement between methods doesn't show that they're right.", "quantities": [{"quantity": "the mean over a film of the In 3d shift of a metal with a share of the trapped electrons at charge 0, with the hole, in eV", "methods_and_checks": ["Plane-wave PAW DFT in VASP 6.6.1, with the potentials In_d, Ga_d_GW, Zn, O and H, at 450 eV, in a periodic amorphous cell of about 72 metal atoms, made self-consistent at the one k-point (¼, ¼, ¼). Each run begins with a rough one in PBEsol, which in a charged cell gives a BRMIX warning, as it starts from neutral atoms. Every run is a single point at a structure that r²SCAN relaxed in our DFT code, in a cell that a learned potential had quenched. A defect's structure is a minimum from a search about one site. It needn't be the lowest there, nor its charge the stable one. The cell has one defect for about 100 O, and a uniform background cancels any charge. Its O are matched to the perfect film's by the least movement, which also names any vacant site, and a distance from the defect is from the nearest of that site and its H. r²SCAN and LAK are meta-GGAs, and HSE06 is a screened hybrid. A shift is a core electron's binding energy, as XPS sees it, less its element's mean in the perfect cell. An initial-state shift has no hole, and is that of the depth of r²SCAN's 1s level, for the metals too. A shift with the hole comes from the cost in total energy of taking an electron from one atom's O 1s, In 3d, Ga 2p or Zn 2p shell and out of the cell, while the valence electrons relax, without spin, and the atoms and the other core electrons are held. That cost less the 1s level's depth is set against its mean over eight O, or two atoms of that metal, drawn at random from the perfect cell, and the difference is added to the initial-state shift. A defect's cell is aligned with the perfect one on the levels of the half of the atoms that lie furthest from the defect. The atoms described are any hydroxyl's O, the nearest metal to any H on metal and, where electrons are trapped, the nearby metal or pair of metals whose spheres gain most s electrons in r²SCAN. Beside an H, those must also match the metals that hold the electrons in our DFT code. If that leaves no O or no metal, the most changed one is added, which is that within 4 Å whose 1s level the defect moves most, up or down. In, Ga and Zn count as bonded to O within 2.65, 2.35 and 2.5 Å, and to H within 2.45, 2.2 and 2.25, and H to O within 1.3. An initial-state shift can have the wrong sign beside a defect: in our first 450 or so defects, r²SCAN's hole added 0.4 to 1.0 eV at a hydroxyl, and took 0.3 to 1.0 eV from a metal with trapped electrons, 0.2 ± 0.1 from a hydride's metal and 0.1 ± 0.2 from an O beside a vacancy. Beside a charged defect that was alone, with no free carriers, the shifts would be roughly 0.2 eV higher for each positive charge and lower for each negative one, which can be 100% of them, and that isn't added. The few drawn atoms leave the zero of the shifts with a hole unsure by about 0.04 eV, or 8% of a shift of 0.5 eV. In five defects' cells, a cutoff of 600 eV or four k-points moved r²SCAN's shifts by at most 0.01 eV, or 2% of their mean size. Between gases, such shifts were within about 5% of those of PySCF with all electrons, though each metal had only two or three gases. No larger cell was tried, and no second code has repeated a film. Against hydroxyls' measured O 1s shifts in eight crystalline hydroxides and oxyhydroxides, r²SCAN's were 14% (0.16 eV) off on average, mostly too small, which passes our bar of 25%. LAK's and HSE06's were 12% off. In amorphous InGaZnO₄, ZnGa₂O₄ and ZnAl₂O₄, seven separations of O 1s from a metal's line, less the same in that metal's own oxide, were 92% (0.23 eV) off in r²SCAN, which misses that bar, though the sources themselves scatter by 0.1 to 0.3 eV. The shifts of metal–metal bonds in GaSe and InSe had the right sign and were 33% too small, but are too few for a test. No shift at a vacancy or a hydride was checked. Sites with no such form, which can be most of them, give no value. Two sites that lead to one form count once, and a quantity is over those that have it in all its methods. The methods share their atoms, so they can agree on a difference that is only the sample's scatter."], "members": [{"member": "In:Ga:Zn = 1:0:1, cooled at 10 K/ps", "note": "Over 26 values, with a standard error of about 0.05. In 5, the form is shallow in r²SCAN, and may ionise in a larger cell. In 1, the form leaves a lasting rearrangement of the film. In 1, the form relaxes to another structure in HSE06.", "r²SCAN": -0.2, "LAK": -0.22, "HSE06": -0.26}, {"member": "In:Ga:Zn = 2:1:2, cooled at 10 K/ps", "note": "Over 20 values, with a standard error of about 0.06. In 5, the form is shallow in r²SCAN, and may ionise in a larger cell.", "r²SCAN": -0.34, "LAK": -0.35, "HSE06": -0.41}, {"member": "In:Ga:Zn = 1:1:1, cooled at 10 K/ps", "note": "Over 50 values, with a standard error of about 0.04. In 3, the form is shallow in r²SCAN, and may ionise in a larger cell. In 3, the form leaves a lasting rearrangement of the film.", "r²SCAN": -0.34, "LAK": -0.35, "HSE06": -0.4}, {"member": "In:Ga:Zn = 1:2:1, cooled at 10 K/ps", "note": "Over 17 values, with a standard error of about 0.08. In 5, the form leaves a lasting rearrangement of the film.", "r²SCAN": -0.34, "LAK": -0.34, "HSE06": -0.39}, {"member": "In:Ga:Zn = 1:4:1, cooled at 10 K/ps", "note": "Over 10 values, with a standard error of about 0.13. In 3, the form leaves a lasting rearrangement of the film. In 1, the form is shallow in r²SCAN, and may ionise in a larger cell.", "r²SCAN": -0.29, "LAK": -0.28, "HSE06": -0.35}], "agreement": {"margin": 0.18, "all methods": {"on_each_member's_sign": {"agree": 5, "disagree": 0}, "on_each_pair's_order": {"agree": 0, "disagree": 0, "too_close_to_tell": 10}}, "LAK against r²SCAN": {"on_each_member's_sign": {"agree": 5, "disagree": 0}, "on_each_pair's_order": {"agree": 0, "disagree": 0, "too_close_to_tell": 10}, "mean_difference": -0.006, "mean_absolute_difference_as_percent_of_the_mean_size": 3.3, "mean_absolute_difference_in_changes_between_members_as_percent_of_their_mean_size": null}, "HSE06 against r²SCAN": {"on_each_member's_sign": {"agree": 5, "disagree": 0}, "on_each_pair's_order": {"agree": 0, "disagree": 0, "too_close_to_tell": 10}, "mean_difference": -0.06, "mean_absolute_difference_as_percent_of_the_mean_size": 19.9, "mean_absolute_difference_in_changes_between_members_as_percent_of_their_mean_size": null}}}, {"quantity": "the mean over a film of the In 3d shift of the most changed metal within 4 Å at charge +2, with the hole, in eV", "methods_and_checks": ["Plane-wave PAW DFT in VASP 6.6.1, with the potentials In_d, Ga_d_GW, Zn, O and H, at 450 eV, in a periodic amorphous cell of about 72 metal atoms, made self-consistent at the one k-point (¼, ¼, ¼). Each run begins with a rough one in PBEsol, which in a charged cell gives a BRMIX warning, as it starts from neutral atoms. Every run is a single point at a structure that r²SCAN relaxed in our DFT code, in a cell that a learned potential had quenched. A defect's structure is a minimum from a search about one site. It needn't be the lowest there, nor its charge the stable one. The cell has one defect for about 100 O, and a uniform background cancels any charge. Its O are matched to the perfect film's by the least movement, which also names any vacant site, and a distance from the defect is from the nearest of that site and its H. r²SCAN and LAK are meta-GGAs, and HSE06 is a screened hybrid. A shift is a core electron's binding energy, as XPS sees it, less its element's mean in the perfect cell. An initial-state shift has no hole, and is that of the depth of r²SCAN's 1s level, for the metals too. A shift with the hole comes from the cost in total energy of taking an electron from one atom's O 1s, In 3d, Ga 2p or Zn 2p shell and out of the cell, while the valence electrons relax, without spin, and the atoms and the other core electrons are held. That cost less the 1s level's depth is set against its mean over eight O, or two atoms of that metal, drawn at random from the perfect cell, and the difference is added to the initial-state shift. A defect's cell is aligned with the perfect one on the levels of the half of the atoms that lie furthest from the defect. The atoms described are any hydroxyl's O, the nearest metal to any H on metal and, where electrons are trapped, the nearby metal or pair of metals whose spheres gain most s electrons in r²SCAN. Beside an H, those must also match the metals that hold the electrons in our DFT code. If that leaves no O or no metal, the most changed one is added, which is that within 4 Å whose 1s level the defect moves most, up or down. In, Ga and Zn count as bonded to O within 2.65, 2.35 and 2.5 Å, and to H within 2.45, 2.2 and 2.25, and H to O within 1.3. An initial-state shift can have the wrong sign beside a defect: in our first 450 or so defects, r²SCAN's hole added 0.4 to 1.0 eV at a hydroxyl, and took 0.3 to 1.0 eV from a metal with trapped electrons, 0.2 ± 0.1 from a hydride's metal and 0.1 ± 0.2 from an O beside a vacancy. Beside a charged defect that was alone, with no free carriers, the shifts would be roughly 0.2 eV higher for each positive charge and lower for each negative one, which can be 100% of them, and that isn't added. The few drawn atoms leave the zero of the shifts with a hole unsure by about 0.04 eV, or 8% of a shift of 0.5 eV. In five defects' cells, a cutoff of 600 eV or four k-points moved r²SCAN's shifts by at most 0.01 eV, or 2% of their mean size. Between gases, such shifts were within about 5% of those of PySCF with all electrons, though each metal had only two or three gases. No larger cell was tried, and no second code has repeated a film. Against hydroxyls' measured O 1s shifts in eight crystalline hydroxides and oxyhydroxides, r²SCAN's were 14% (0.16 eV) off on average, mostly too small, which passes our bar of 25%. LAK's and HSE06's were 12% off. In amorphous InGaZnO₄, ZnGa₂O₄ and ZnAl₂O₄, seven separations of O 1s from a metal's line, less the same in that metal's own oxide, were 92% (0.23 eV) off in r²SCAN, which misses that bar, though the sources themselves scatter by 0.1 to 0.3 eV. The shifts of metal–metal bonds in GaSe and InSe had the right sign and were 33% too small, but are too few for a test. No shift at a vacancy or a hydride was checked. Sites with no such form, which can be most of them, give no value. Two sites that lead to one form count once, and a quantity is over those that have it in all its methods. The methods share their atoms, so they can agree on a difference that is only the sample's scatter."], "members": [{"member": "In:Ga:Zn = 1:0:1, cooled at 10 K/ps", "note": "Over 15 values, with a standard error of about 0.07. In 5, the form leaves a lasting rearrangement of the film. In 5, the form lies over another that a wider search found at its site. In 3, the form relaxes to another structure in HSE06.", "r²SCAN": 0.29, "LAK": 0.28, "HSE06": 0.33}, {"member": "In:Ga:Zn = 2:1:2, cooled at 10 K/ps", "note": "Over 15 values, with a standard error of about 0.07. In 6, the form leaves a lasting rearrangement of the film. In 3, the form lies over another that a wider search found at its site.", "r²SCAN": 0.55, "LAK": 0.56, "HSE06": 0.6}, {"member": "In:Ga:Zn = 1:1:1, cooled at 10 K/ps", "note": "Over 24 values, with a standard error of about 0.05. In 5, the form leaves a lasting rearrangement of the film. In 3, the form lies over another that a wider search found at its site.", "r²SCAN": 0.41, "LAK": 0.41, "HSE06": 0.46}, {"member": "In:Ga:Zn = 1:2:1, cooled at 10 K/ps", "note": "Over 6 values, with a standard error of about 0.21. In 3, the form leaves a lasting rearrangement of the film. In 1, the form lies over another that a wider search found at its site. In 1, the form relaxes to another structure in HSE06.", "r²SCAN": 0.39, "LAK": 0.38, "HSE06": 0.43}, {"member": "In:Ga:Zn = 1:4:1, cooled at 10 K/ps", "note": "Over 5 values, with a standard error of about 0.14. In 1, the form leaves a lasting rearrangement of the film.", "r²SCAN": 0.29, "LAK": 0.28, "HSE06": 0.34}], "agreement": {"margin": 0.29, "all methods": {"on_each_member's_sign": {"agree": 3, "disagree": 0, "too_close_to_tell": 2}, "on_each_pair's_order": {"agree": 0, "disagree": 0, "too_close_to_tell": 10}}, "LAK against r²SCAN": {"on_each_member's_sign": {"agree": 3, "disagree": 0, "too_close_to_tell": 2}, "on_each_pair's_order": {"agree": 0, "disagree": 0, "too_close_to_tell": 10}, "mean_difference": -0.004, "mean_absolute_difference_as_percent_of_the_mean_size": 2.1, "mean_absolute_difference_in_changes_between_members_as_percent_of_their_mean_size": null}, "HSE06 against r²SCAN": {"on_each_member's_sign": {"agree": 3, "disagree": 0, "too_close_to_tell": 2}, "on_each_pair's_order": {"agree": 0, "disagree": 0, "too_close_to_tell": 10}, "mean_difference": 0.046, "mean_absolute_difference_as_percent_of_the_mean_size": 11.9, "mean_absolute_difference_in_changes_between_members_as_percent_of_their_mean_size": null}}}, {"quantity": "the mean over a film of the O 1s shift of the most changed O within 4 Å at charge +2, with the hole, in eV", "methods_and_checks": ["Plane-wave PAW DFT in VASP 6.6.1, with the potentials In_d, Ga_d_GW, Zn, O and H, at 450 eV, in a periodic amorphous cell of about 72 metal atoms, made self-consistent at the one k-point (¼, ¼, ¼). Each run begins with a rough one in PBEsol, which in a charged cell gives a BRMIX warning, as it starts from neutral atoms. Every run is a single point at a structure that r²SCAN relaxed in our DFT code, in a cell that a learned potential had quenched. A defect's structure is a minimum from a search about one site. It needn't be the lowest there, nor its charge the stable one. The cell has one defect for about 100 O, and a uniform background cancels any charge. Its O are matched to the perfect film's by the least movement, which also names any vacant site, and a distance from the defect is from the nearest of that site and its H. r²SCAN and LAK are meta-GGAs, and HSE06 is a screened hybrid. A shift is a core electron's binding energy, as XPS sees it, less its element's mean in the perfect cell. An initial-state shift has no hole, and is that of the depth of r²SCAN's 1s level, for the metals too. A shift with the hole comes from the cost in total energy of taking an electron from one atom's O 1s, In 3d, Ga 2p or Zn 2p shell and out of the cell, while the valence electrons relax, without spin, and the atoms and the other core electrons are held. That cost less the 1s level's depth is set against its mean over eight O, or two atoms of that metal, drawn at random from the perfect cell, and the difference is added to the initial-state shift. A defect's cell is aligned with the perfect one on the levels of the half of the atoms that lie furthest from the defect. The atoms described are any hydroxyl's O, the nearest metal to any H on metal and, where electrons are trapped, the nearby metal or pair of metals whose spheres gain most s electrons in r²SCAN. Beside an H, those must also match the metals that hold the electrons in our DFT code. If that leaves no O or no metal, the most changed one is added, which is that within 4 Å whose 1s level the defect moves most, up or down. In, Ga and Zn count as bonded to O within 2.65, 2.35 and 2.5 Å, and to H within 2.45, 2.2 and 2.25, and H to O within 1.3. An initial-state shift can have the wrong sign beside a defect: in our first 450 or so defects, r²SCAN's hole added 0.4 to 1.0 eV at a hydroxyl, and took 0.3 to 1.0 eV from a metal with trapped electrons, 0.2 ± 0.1 from a hydride's metal and 0.1 ± 0.2 from an O beside a vacancy. Beside a charged defect that was alone, with no free carriers, the shifts would be roughly 0.2 eV higher for each positive charge and lower for each negative one, which can be 100% of them, and that isn't added. The few drawn atoms leave the zero of the shifts with a hole unsure by about 0.04 eV, or 8% of a shift of 0.5 eV. In five defects' cells, a cutoff of 600 eV or four k-points moved r²SCAN's shifts by at most 0.01 eV, or 2% of their mean size. Between gases, such shifts were within about 5% of those of PySCF with all electrons, though each metal had only two or three gases. No larger cell was tried, and no second code has repeated a film. Against hydroxyls' measured O 1s shifts in eight crystalline hydroxides and oxyhydroxides, r²SCAN's were 14% (0.16 eV) off on average, mostly too small, which passes our bar of 25%. LAK's and HSE06's were 12% off. In amorphous InGaZnO₄, ZnGa₂O₄ and ZnAl₂O₄, seven separations of O 1s from a metal's line, less the same in that metal's own oxide, were 92% (0.23 eV) off in r²SCAN, which misses that bar, though the sources themselves scatter by 0.1 to 0.3 eV. The shifts of metal–metal bonds in GaSe and InSe had the right sign and were 33% too small, but are too few for a test. No shift at a vacancy or a hydride was checked. Sites with no such form, which can be most of them, give no value. Two sites that lead to one form count once, and a quantity is over those that have it in all its methods. The methods share their atoms, so they can agree on a difference that is only the sample's scatter."], "members": [{"member": "In:Ga:Zn = 1:0:1, cooled at 10 K/ps", "note": "Over 32 values, with a standard error of about 0.07. In 11, the form leaves a lasting rearrangement of the film. In 6, the form lies over another that a wider search found at its site. In 3, the form relaxes to another structure in HSE06.", "r²SCAN": 0.36, "LAK": 0.37, "HSE06": 0.39}, {"member": "In:Ga:Zn = 2:1:2, cooled at 10 K/ps", "note": "Over 31 values, with a standard error of about 0.08. In 12, the form leaves a lasting rearrangement of the film. In 7, the form lies over another that a wider search found at its site.", "r²SCAN": 0.36, "LAK": 0.38, "HSE06": 0.39}, {"member": "In:Ga:Zn = 1:1:1, cooled at 10 K/ps", "note": "Over 71 values, with a standard error of about 0.05. In 12, the form lies over another that a wider search found at its site. In 19, the form leaves a lasting rearrangement of the film.", "r²SCAN": 0.36, "LAK": 0.37, "HSE06": 0.38}, {"member": "In:Ga:Zn = 1:2:1, cooled at 10 K/ps", "note": "Over 34 values, with a standard error of about 0.07. In 12, the form leaves a lasting rearrangement of the film. In 4, the form lies over another that a wider search found at its site. In 2, the form relaxes to another structure in HSE06.", "r²SCAN": 0.47, "LAK": 0.48, "HSE06": 0.49}, {"member": "In:Ga:Zn = 1:4:1, cooled at 10 K/ps", "note": "Over 34 values, with a standard error of about 0.09. In 18, the form leaves a lasting rearrangement of the film. In 3, the form lies over another that a wider search found at its site.", "r²SCAN": 0.27, "LAK": 0.28, "HSE06": 0.29}], "agreement": {"margin": 0.12, "all methods": {"on_each_member's_sign": {"agree": 5, "disagree": 0}, "on_each_pair's_order": {"agree": 1, "disagree": 0, "too_close_to_tell": 9}}, "LAK against r²SCAN": {"on_each_member's_sign": {"agree": 5, "disagree": 0}, "on_each_pair's_order": {"agree": 1, "disagree": 0, "too_close_to_tell": 9}, "mean_difference": 0.012, "mean_absolute_difference_as_percent_of_the_mean_size": 3.3, "mean_absolute_difference_in_changes_between_members_as_percent_of_their_mean_size": null}, "HSE06 against r²SCAN": {"on_each_member's_sign": {"agree": 5, "disagree": 0}, "on_each_pair's_order": {"agree": 1, "disagree": 0, "too_close_to_tell": 9}, "mean_difference": 0.024, "mean_absolute_difference_as_percent_of_the_mean_size": 6.6, "mean_absolute_difference_in_changes_between_members_as_percent_of_their_mean_size": null}}}, {"quantity": "the mean over a film of the O 1s shift of the most changed O within 4 Å at charge 0, with the hole, in eV", "methods_and_checks": ["Plane-wave PAW DFT in VASP 6.6.1, with the potentials In_d, Ga_d_GW, Zn, O and H, at 450 eV, in a periodic amorphous cell of about 72 metal atoms, made self-consistent at the one k-point (¼, ¼, ¼). Each run begins with a rough one in PBEsol, which in a charged cell gives a BRMIX warning, as it starts from neutral atoms. Every run is a single point at a structure that r²SCAN relaxed in our DFT code, in a cell that a learned potential had quenched. A defect's structure is a minimum from a search about one site. It needn't be the lowest there, nor its charge the stable one. The cell has one defect for about 100 O, and a uniform background cancels any charge. Its O are matched to the perfect film's by the least movement, which also names any vacant site, and a distance from the defect is from the nearest of that site and its H. r²SCAN and LAK are meta-GGAs, and HSE06 is a screened hybrid. A shift is a core electron's binding energy, as XPS sees it, less its element's mean in the perfect cell. An initial-state shift has no hole, and is that of the depth of r²SCAN's 1s level, for the metals too. A shift with the hole comes from the cost in total energy of taking an electron from one atom's O 1s, In 3d, Ga 2p or Zn 2p shell and out of the cell, while the valence electrons relax, without spin, and the atoms and the other core electrons are held. That cost less the 1s level's depth is set against its mean over eight O, or two atoms of that metal, drawn at random from the perfect cell, and the difference is added to the initial-state shift. A defect's cell is aligned with the perfect one on the levels of the half of the atoms that lie furthest from the defect. The atoms described are any hydroxyl's O, the nearest metal to any H on metal and, where electrons are trapped, the nearby metal or pair of metals whose spheres gain most s electrons in r²SCAN. Beside an H, those must also match the metals that hold the electrons in our DFT code. If that leaves no O or no metal, the most changed one is added, which is that within 4 Å whose 1s level the defect moves most, up or down. In, Ga and Zn count as bonded to O within 2.65, 2.35 and 2.5 Å, and to H within 2.45, 2.2 and 2.25, and H to O within 1.3. An initial-state shift can have the wrong sign beside a defect: in our first 450 or so defects, r²SCAN's hole added 0.4 to 1.0 eV at a hydroxyl, and took 0.3 to 1.0 eV from a metal with trapped electrons, 0.2 ± 0.1 from a hydride's metal and 0.1 ± 0.2 from an O beside a vacancy. Beside a charged defect that was alone, with no free carriers, the shifts would be roughly 0.2 eV higher for each positive charge and lower for each negative one, which can be 100% of them, and that isn't added. The few drawn atoms leave the zero of the shifts with a hole unsure by about 0.04 eV, or 8% of a shift of 0.5 eV. In five defects' cells, a cutoff of 600 eV or four k-points moved r²SCAN's shifts by at most 0.01 eV, or 2% of their mean size. Between gases, such shifts were within about 5% of those of PySCF with all electrons, though each metal had only two or three gases. No larger cell was tried, and no second code has repeated a film. Against hydroxyls' measured O 1s shifts in eight crystalline hydroxides and oxyhydroxides, r²SCAN's were 14% (0.16 eV) off on average, mostly too small, which passes our bar of 25%. LAK's and HSE06's were 12% off. In amorphous InGaZnO₄, ZnGa₂O₄ and ZnAl₂O₄, seven separations of O 1s from a metal's line, less the same in that metal's own oxide, were 92% (0.23 eV) off in r²SCAN, which misses that bar, though the sources themselves scatter by 0.1 to 0.3 eV. The shifts of metal–metal bonds in GaSe and InSe had the right sign and were 33% too small, but are too few for a test. No shift at a vacancy or a hydride was checked. Sites with no such form, which can be most of them, give no value. Two sites that lead to one form count once, and a quantity is over those that have it in all its methods. The methods share their atoms, so they can agree on a difference that is only the sample's scatter."], "members": [{"member": "In:Ga:Zn = 1:0:1, cooled at 10 K/ps", "note": "Over 25 values, with a standard error of about 0.06. In 6, the form is shallow in r²SCAN, and may ionise in a larger cell. In 2, the form leaves a lasting rearrangement of the film. In 1, the form relaxes to another structure in HSE06.", "r²SCAN": -0.03, "LAK": -0.05, "HSE06": -0.05}, {"member": "In:Ga:Zn = 2:1:2, cooled at 10 K/ps", "note": "Over 27 values, with a standard error of about 0.05. In 5, the form is shallow in r²SCAN, and may ionise in a larger cell. In 1, the form leaves a lasting rearrangement of the film.", "r²SCAN": 0.0, "LAK": -0.01, "HSE06": -0.01}, {"member": "In:Ga:Zn = 1:1:1, cooled at 10 K/ps", "note": "Over 64 values, with a standard error of about 0.06. In 6, the form is shallow in r²SCAN, and may ionise in a larger cell. In 7, the form leaves a lasting rearrangement of the film.", "r²SCAN": -0.07, "LAK": -0.08, "HSE06": -0.09}, {"member": "In:Ga:Zn = 1:2:1, cooled at 10 K/ps", "note": "Over 32 values, with a standard error of about 0.09. In 7, the form leaves a lasting rearrangement of the film.", "r²SCAN": -0.12, "LAK": -0.13, "HSE06": -0.14}, {"member": "In:Ga:Zn = 1:4:1, cooled at 10 K/ps", "note": "Over 32 values, with a standard error of about 0.10. In 6, the form leaves a lasting rearrangement of the film. In 1, the form is shallow in r²SCAN, and may ionise in a larger cell.", "r²SCAN": -0.12, "LAK": -0.12, "HSE06": -0.12}], "agreement": {"margin": 0.14, "all methods": {"on_each_member's_sign": {"agree": 0, "disagree": 0, "too_close_to_tell": 5}, "on_each_pair's_order": {"agree": 0, "disagree": 0, "too_close_to_tell": 10}}, "LAK against r²SCAN": {"on_each_member's_sign": {"agree": 0, "disagree": 0, "too_close_to_tell": 5}, "on_each_pair's_order": {"agree": 0, "disagree": 0, "too_close_to_tell": 10}, "mean_difference": -0.01, "mean_absolute_difference_as_percent_of_the_mean_size": null, "mean_absolute_difference_in_changes_between_members_as_percent_of_their_mean_size": null}, "HSE06 against r²SCAN": {"on_each_member's_sign": {"agree": 0, "disagree": 0, "too_close_to_tell": 5}, "on_each_pair's_order": {"agree": 0, "disagree": 0, "too_close_to_tell": 10}, "mean_difference": -0.014, "mean_absolute_difference_as_percent_of_the_mean_size": null, "mean_absolute_difference_in_changes_between_members_as_percent_of_their_mean_size": null}}}, {"quantity": "the mean over a film of the Zn 2p shift of a metal with a share of the trapped electrons at charge 0, with the hole, in eV", "methods_and_checks": ["Plane-wave PAW DFT in VASP 6.6.1, with the potentials In_d, Ga_d_GW, Zn, O and H, at 450 eV, in a periodic amorphous cell of about 72 metal atoms, made self-consistent at the one k-point (¼, ¼, ¼). Each run begins with a rough one in PBEsol, which in a charged cell gives a BRMIX warning, as it starts from neutral atoms. Every run is a single point at a structure that r²SCAN relaxed in our DFT code, in a cell that a learned potential had quenched. A defect's structure is a minimum from a search about one site. It needn't be the lowest there, nor its charge the stable one. The cell has one defect for about 100 O, and a uniform background cancels any charge. Its O are matched to the perfect film's by the least movement, which also names any vacant site, and a distance from the defect is from the nearest of that site and its H. r²SCAN and LAK are meta-GGAs, and HSE06 is a screened hybrid. A shift is a core electron's binding energy, as XPS sees it, less its element's mean in the perfect cell. An initial-state shift has no hole, and is that of the depth of r²SCAN's 1s level, for the metals too. A shift with the hole comes from the cost in total energy of taking an electron from one atom's O 1s, In 3d, Ga 2p or Zn 2p shell and out of the cell, while the valence electrons relax, without spin, and the atoms and the other core electrons are held. That cost less the 1s level's depth is set against its mean over eight O, or two atoms of that metal, drawn at random from the perfect cell, and the difference is added to the initial-state shift. A defect's cell is aligned with the perfect one on the levels of the half of the atoms that lie furthest from the defect. The atoms described are any hydroxyl's O, the nearest metal to any H on metal and, where electrons are trapped, the nearby metal or pair of metals whose spheres gain most s electrons in r²SCAN. Beside an H, those must also match the metals that hold the electrons in our DFT code. If that leaves no O or no metal, the most changed one is added, which is that within 4 Å whose 1s level the defect moves most, up or down. In, Ga and Zn count as bonded to O within 2.65, 2.35 and 2.5 Å, and to H within 2.45, 2.2 and 2.25, and H to O within 1.3. An initial-state shift can have the wrong sign beside a defect: in our first 450 or so defects, r²SCAN's hole added 0.4 to 1.0 eV at a hydroxyl, and took 0.3 to 1.0 eV from a metal with trapped electrons, 0.2 ± 0.1 from a hydride's metal and 0.1 ± 0.2 from an O beside a vacancy. Beside a charged defect that was alone, with no free carriers, the shifts would be roughly 0.2 eV higher for each positive charge and lower for each negative one, which can be 100% of them, and that isn't added. The few drawn atoms leave the zero of the shifts with a hole unsure by about 0.04 eV, or 8% of a shift of 0.5 eV. In five defects' cells, a cutoff of 600 eV or four k-points moved r²SCAN's shifts by at most 0.01 eV, or 2% of their mean size. Between gases, such shifts were within about 5% of those of PySCF with all electrons, though each metal had only two or three gases. No larger cell was tried, and no second code has repeated a film. Against hydroxyls' measured O 1s shifts in eight crystalline hydroxides and oxyhydroxides, r²SCAN's were 14% (0.16 eV) off on average, mostly too small, which passes our bar of 25%. LAK's and HSE06's were 12% off. In amorphous InGaZnO₄, ZnGa₂O₄ and ZnAl₂O₄, seven separations of O 1s from a metal's line, less the same in that metal's own oxide, were 92% (0.23 eV) off in r²SCAN, which misses that bar, though the sources themselves scatter by 0.1 to 0.3 eV. The shifts of metal–metal bonds in GaSe and InSe had the right sign and were 33% too small, but are too few for a test. No shift at a vacancy or a hydride was checked. Sites with no such form, which can be most of them, give no value. Two sites that lead to one form count once, and a quantity is over those that have it in all its methods. The methods share their atoms, so they can agree on a difference that is only the sample's scatter."], "members": [{"member": "In:Ga:Zn = 1:0:1, cooled at 10 K/ps", "note": "Over 8 values, with a standard error of about 0.06. In 2, the form is shallow in r²SCAN, and may ionise in a larger cell. In 2, the form leaves a lasting rearrangement of the film.", "r²SCAN": 0.15, "LAK": 0.09, "HSE06": 0.09}, {"member": "In:Ga:Zn = 2:1:2, cooled at 10 K/ps", "note": "Over 11 values, with a standard error of about 0.07. In 1, the form is shallow in r²SCAN, and may ionise in a larger cell. In 1, the form leaves a lasting rearrangement of the film.", "r²SCAN": 0.06, "LAK": 0.01, "HSE06": 0.01}, {"member": "In:Ga:Zn = 1:1:1, cooled at 10 K/ps", "note": "Over 22 values, with a standard error of about 0.07. In 2, the form is shallow in r²SCAN, and may ionise in a larger cell. In 6, the form leaves a lasting rearrangement of the film.", "r²SCAN": -0.02, "LAK": -0.05, "HSE06": -0.07}, {"member": "In:Ga:Zn = 1:2:1, cooled at 10 K/ps", "note": "Over 5 values, with a standard error of about 0.16. In 1, the form leaves a lasting rearrangement of the film.", "r²SCAN": -0.02, "LAK": -0.07, "HSE06": -0.08}, {"member": "In:Ga:Zn = 1:4:1, cooled at 10 K/ps", "note": "Over 4 values, with a standard error of about 0.21. In 1, the form leaves a lasting rearrangement of the film.", "r²SCAN": 0.18, "LAK": 0.14, "HSE06": 0.14}], "agreement": {"margin": 0.29, "all methods": {"on_each_member's_sign": {"agree": 0, "disagree": 0, "too_close_to_tell": 5}, "on_each_pair's_order": {"agree": 0, "disagree": 0, "too_close_to_tell": 10}}, "LAK against r²SCAN": {"on_each_member's_sign": {"agree": 0, "disagree": 0, "too_close_to_tell": 5}, "on_each_pair's_order": {"agree": 0, "disagree": 0, "too_close_to_tell": 10}, "mean_difference": -0.046, "mean_absolute_difference_as_percent_of_the_mean_size": null, "mean_absolute_difference_in_changes_between_members_as_percent_of_their_mean_size": null}, "HSE06 against r²SCAN": {"on_each_member's_sign": {"agree": 0, "disagree": 0, "too_close_to_tell": 5}, "on_each_pair's_order": {"agree": 0, "disagree": 0, "too_close_to_tell": 10}, "mean_difference": -0.052, "mean_absolute_difference_as_percent_of_the_mean_size": null, "mean_absolute_difference_in_changes_between_members_as_percent_of_their_mean_size": null}}}, {"quantity": "the mean over a film of the Zn 2p shift of the most changed metal within 4 Å at charge +2, with the hole, in eV", "methods_and_checks": ["Plane-wave PAW DFT in VASP 6.6.1, with the potentials In_d, Ga_d_GW, Zn, O and H, at 450 eV, in a periodic amorphous cell of about 72 metal atoms, made self-consistent at the one k-point (¼, ¼, ¼). Each run begins with a rough one in PBEsol, which in a charged cell gives a BRMIX warning, as it starts from neutral atoms. Every run is a single point at a structure that r²SCAN relaxed in our DFT code, in a cell that a learned potential had quenched. A defect's structure is a minimum from a search about one site. It needn't be the lowest there, nor its charge the stable one. The cell has one defect for about 100 O, and a uniform background cancels any charge. Its O are matched to the perfect film's by the least movement, which also names any vacant site, and a distance from the defect is from the nearest of that site and its H. r²SCAN and LAK are meta-GGAs, and HSE06 is a screened hybrid. A shift is a core electron's binding energy, as XPS sees it, less its element's mean in the perfect cell. An initial-state shift has no hole, and is that of the depth of r²SCAN's 1s level, for the metals too. A shift with the hole comes from the cost in total energy of taking an electron from one atom's O 1s, In 3d, Ga 2p or Zn 2p shell and out of the cell, while the valence electrons relax, without spin, and the atoms and the other core electrons are held. That cost less the 1s level's depth is set against its mean over eight O, or two atoms of that metal, drawn at random from the perfect cell, and the difference is added to the initial-state shift. A defect's cell is aligned with the perfect one on the levels of the half of the atoms that lie furthest from the defect. The atoms described are any hydroxyl's O, the nearest metal to any H on metal and, where electrons are trapped, the nearby metal or pair of metals whose spheres gain most s electrons in r²SCAN. Beside an H, those must also match the metals that hold the electrons in our DFT code. If that leaves no O or no metal, the most changed one is added, which is that within 4 Å whose 1s level the defect moves most, up or down. In, Ga and Zn count as bonded to O within 2.65, 2.35 and 2.5 Å, and to H within 2.45, 2.2 and 2.25, and H to O within 1.3. An initial-state shift can have the wrong sign beside a defect: in our first 450 or so defects, r²SCAN's hole added 0.4 to 1.0 eV at a hydroxyl, and took 0.3 to 1.0 eV from a metal with trapped electrons, 0.2 ± 0.1 from a hydride's metal and 0.1 ± 0.2 from an O beside a vacancy. Beside a charged defect that was alone, with no free carriers, the shifts would be roughly 0.2 eV higher for each positive charge and lower for each negative one, which can be 100% of them, and that isn't added. The few drawn atoms leave the zero of the shifts with a hole unsure by about 0.04 eV, or 8% of a shift of 0.5 eV. In five defects' cells, a cutoff of 600 eV or four k-points moved r²SCAN's shifts by at most 0.01 eV, or 2% of their mean size. Between gases, such shifts were within about 5% of those of PySCF with all electrons, though each metal had only two or three gases. No larger cell was tried, and no second code has repeated a film. Against hydroxyls' measured O 1s shifts in eight crystalline hydroxides and oxyhydroxides, r²SCAN's were 14% (0.16 eV) off on average, mostly too small, which passes our bar of 25%. LAK's and HSE06's were 12% off. In amorphous InGaZnO₄, ZnGa₂O₄ and ZnAl₂O₄, seven separations of O 1s from a metal's line, less the same in that metal's own oxide, were 92% (0.23 eV) off in r²SCAN, which misses that bar, though the sources themselves scatter by 0.1 to 0.3 eV. The shifts of metal–metal bonds in GaSe and InSe had the right sign and were 33% too small, but are too few for a test. No shift at a vacancy or a hydride was checked. Sites with no such form, which can be most of them, give no value. Two sites that lead to one form count once, and a quantity is over those that have it in all its methods. The methods share their atoms, so they can agree on a difference that is only the sample's scatter."], "members": [{"member": "In:Ga:Zn = 1:0:1, cooled at 10 K/ps", "note": "Over 17 values, with a standard error of about 0.08. In 6, the form leaves a lasting rearrangement of the film. In 1, the form lies over another that a wider search found at its site.", "r²SCAN": 0.58, "LAK": 0.59, "HSE06": 0.62}, {"member": "In:Ga:Zn = 2:1:2, cooled at 10 K/ps", "note": "Over 12 values, with a standard error of about 0.16. In 5, the form leaves a lasting rearrangement of the film. In 1, the form lies over another that a wider search found at its site.", "r²SCAN": 0.31, "LAK": 0.29, "HSE06": 0.34}, {"member": "In:Ga:Zn = 1:1:1, cooled at 10 K/ps", "note": "Over 36 values, with a standard error of about 0.07. In 8, the form lies over another that a wider search found at its site. In 9, the form leaves a lasting rearrangement of the film.", "r²SCAN": 0.5, "LAK": 0.51, "HSE06": 0.55}, {"member": "In:Ga:Zn = 1:2:1, cooled at 10 K/ps", "note": "Over 12 values, with a standard error of about 0.10. In 3, the form leaves a lasting rearrangement of the film. In 1, the form lies over another that a wider search found at its site.", "r²SCAN": 0.69, "LAK": 0.68, "HSE06": 0.73}, {"member": "In:Ga:Zn = 1:4:1, cooled at 10 K/ps", "note": "Over 8 values, with a standard error of about 0.14. In 6, the form leaves a lasting rearrangement of the film. In 2, the form lies over another that a wider search found at its site.", "r²SCAN": 0.44, "LAK": 0.45, "HSE06": 0.48}], "agreement": {"margin": 0.23, "all methods": {"on_each_member's_sign": {"agree": 5, "disagree": 0}, "on_each_pair's_order": {"agree": 2, "disagree": 0, "too_close_to_tell": 8}}, "LAK against r²SCAN": {"on_each_member's_sign": {"agree": 5, "disagree": 0}, "on_each_pair's_order": {"agree": 2, "disagree": 0, "too_close_to_tell": 8}, "mean_difference": 0.0, "mean_absolute_difference_as_percent_of_the_mean_size": 2.4, "mean_absolute_difference_in_changes_between_members_as_percent_of_their_mean_size": null}, "HSE06 against r²SCAN": {"on_each_member's_sign": {"agree": 5, "disagree": 0}, "on_each_pair's_order": {"agree": 3, "disagree": 0, "too_close_to_tell": 7}, "mean_difference": 0.04, "mean_absolute_difference_as_percent_of_the_mean_size": 7.9, "mean_absolute_difference_in_changes_between_members_as_percent_of_their_mean_size": null}}}, {"quantity": "the mean over a film of the change from the perfect film in the mean initial-state shift of the O within 4 Å of the defect at charge +2, in eV", "methods_and_checks": ["Plane-wave PAW DFT in VASP 6.6.1, with the potentials In_d, Ga_d_GW, Zn, O and H, at 450 eV, in a periodic amorphous cell of about 72 metal atoms, made self-consistent at the one k-point (¼, ¼, ¼). Each run begins with a rough one in PBEsol, which in a charged cell gives a BRMIX warning, as it starts from neutral atoms. Every run is a single point at a structure that r²SCAN relaxed in our DFT code, in a cell that a learned potential had quenched. A defect's structure is a minimum from a search about one site. It needn't be the lowest there, nor its charge the stable one. The cell has one defect for about 100 O, and a uniform background cancels any charge. Its O are matched to the perfect film's by the least movement, which also names any vacant site, and a distance from the defect is from the nearest of that site and its H. r²SCAN and LAK are meta-GGAs, and HSE06 is a screened hybrid. A shift is a core electron's binding energy, as XPS sees it, less its element's mean in the perfect cell. An initial-state shift has no hole, and is that of the depth of r²SCAN's 1s level, for the metals too. A shift with the hole comes from the cost in total energy of taking an electron from one atom's O 1s, In 3d, Ga 2p or Zn 2p shell and out of the cell, while the valence electrons relax, without spin, and the atoms and the other core electrons are held. That cost less the 1s level's depth is set against its mean over eight O, or two atoms of that metal, drawn at random from the perfect cell, and the difference is added to the initial-state shift. A defect's cell is aligned with the perfect one on the levels of the half of the atoms that lie furthest from the defect. The atoms described are any hydroxyl's O, the nearest metal to any H on metal and, where electrons are trapped, the nearby metal or pair of metals whose spheres gain most s electrons in r²SCAN. Beside an H, those must also match the metals that hold the electrons in our DFT code. If that leaves no O or no metal, the most changed one is added, which is that within 4 Å whose 1s level the defect moves most, up or down. In, Ga and Zn count as bonded to O within 2.65, 2.35 and 2.5 Å, and to H within 2.45, 2.2 and 2.25, and H to O within 1.3. An initial-state shift can have the wrong sign beside a defect: in our first 450 or so defects, r²SCAN's hole added 0.4 to 1.0 eV at a hydroxyl, and took 0.3 to 1.0 eV from a metal with trapped electrons, 0.2 ± 0.1 from a hydride's metal and 0.1 ± 0.2 from an O beside a vacancy. Beside a charged defect that was alone, with no free carriers, the shifts would be roughly 0.2 eV higher for each positive charge and lower for each negative one, which can be 100% of them, and that isn't added. The few drawn atoms leave the zero of the shifts with a hole unsure by about 0.04 eV, or 8% of a shift of 0.5 eV. In five defects' cells, a cutoff of 600 eV or four k-points moved r²SCAN's shifts by at most 0.01 eV, or 2% of their mean size. Between gases, such shifts were within about 5% of those of PySCF with all electrons, though each metal had only two or three gases. No larger cell was tried, and no second code has repeated a film. Against hydroxyls' measured O 1s shifts in eight crystalline hydroxides and oxyhydroxides, r²SCAN's were 14% (0.16 eV) off on average, mostly too small, which passes our bar of 25%. LAK's and HSE06's were 12% off. In amorphous InGaZnO₄, ZnGa₂O₄ and ZnAl₂O₄, seven separations of O 1s from a metal's line, less the same in that metal's own oxide, were 92% (0.23 eV) off in r²SCAN, which misses that bar, though the sources themselves scatter by 0.1 to 0.3 eV. The shifts of metal–metal bonds in GaSe and InSe had the right sign and were 33% too small, but are too few for a test. No shift at a vacancy or a hydride was checked. Sites with no such form, which can be most of them, give no value. Two sites that lead to one form count once, and a quantity is over those that have it in all its methods. The methods share their atoms, so they can agree on a difference that is only the sample's scatter."], "members": [{"member": "In:Ga:Zn = 1:0:1, cooled at 10 K/ps", "note": "Over 32 values, with a standard error of about 0.02. In 11, the form leaves a lasting rearrangement of the film. In 6, the form lies over another that a wider search found at its site. In 3, the form relaxes to another structure in HSE06.", "r²SCAN": 0.14}, {"member": "In:Ga:Zn = 2:1:2, cooled at 10 K/ps", "note": "Over 31 values, with a standard error of about 0.03. In 12, the form leaves a lasting rearrangement of the film. In 7, the form lies over another that a wider search found at its site.", "r²SCAN": 0.18}, {"member": "In:Ga:Zn = 1:1:1, cooled at 10 K/ps", "note": "Over 71 values, with a standard error of about 0.02. In 12, the form lies over another that a wider search found at its site. In 19, the form leaves a lasting rearrangement of the film.", "r²SCAN": 0.19}, {"member": "In:Ga:Zn = 1:2:1, cooled at 10 K/ps", "note": "Over 34 values, with a standard error of about 0.02. In 12, the form leaves a lasting rearrangement of the film. In 4, the form lies over another that a wider search found at its site. In 2, the form relaxes to another structure in HSE06.", "r²SCAN": 0.19}, {"member": "In:Ga:Zn = 1:4:1, cooled at 10 K/ps", "note": "Over 34 values, with a standard error of about 0.02. In 18, the form leaves a lasting rearrangement of the film. In 3, the form lies over another that a wider search found at its site.", "r²SCAN": 0.18}]}, {"quantity": "the mean over a film of the change from the perfect film in the mean initial-state shift of the O within 4 Å of the defect at charge 0, in eV", "methods_and_checks": ["Plane-wave PAW DFT in VASP 6.6.1, with the potentials In_d, Ga_d_GW, Zn, O and H, at 450 eV, in a periodic amorphous cell of about 72 metal atoms, made self-consistent at the one k-point (¼, ¼, ¼). Each run begins with a rough one in PBEsol, which in a charged cell gives a BRMIX warning, as it starts from neutral atoms. Every run is a single point at a structure that r²SCAN relaxed in our DFT code, in a cell that a learned potential had quenched. A defect's structure is a minimum from a search about one site. It needn't be the lowest there, nor its charge the stable one. The cell has one defect for about 100 O, and a uniform background cancels any charge. Its O are matched to the perfect film's by the least movement, which also names any vacant site, and a distance from the defect is from the nearest of that site and its H. r²SCAN and LAK are meta-GGAs, and HSE06 is a screened hybrid. A shift is a core electron's binding energy, as XPS sees it, less its element's mean in the perfect cell. An initial-state shift has no hole, and is that of the depth of r²SCAN's 1s level, for the metals too. A shift with the hole comes from the cost in total energy of taking an electron from one atom's O 1s, In 3d, Ga 2p or Zn 2p shell and out of the cell, while the valence electrons relax, without spin, and the atoms and the other core electrons are held. That cost less the 1s level's depth is set against its mean over eight O, or two atoms of that metal, drawn at random from the perfect cell, and the difference is added to the initial-state shift. A defect's cell is aligned with the perfect one on the levels of the half of the atoms that lie furthest from the defect. The atoms described are any hydroxyl's O, the nearest metal to any H on metal and, where electrons are trapped, the nearby metal or pair of metals whose spheres gain most s electrons in r²SCAN. Beside an H, those must also match the metals that hold the electrons in our DFT code. If that leaves no O or no metal, the most changed one is added, which is that within 4 Å whose 1s level the defect moves most, up or down. In, Ga and Zn count as bonded to O within 2.65, 2.35 and 2.5 Å, and to H within 2.45, 2.2 and 2.25, and H to O within 1.3. An initial-state shift can have the wrong sign beside a defect: in our first 450 or so defects, r²SCAN's hole added 0.4 to 1.0 eV at a hydroxyl, and took 0.3 to 1.0 eV from a metal with trapped electrons, 0.2 ± 0.1 from a hydride's metal and 0.1 ± 0.2 from an O beside a vacancy. Beside a charged defect that was alone, with no free carriers, the shifts would be roughly 0.2 eV higher for each positive charge and lower for each negative one, which can be 100% of them, and that isn't added. The few drawn atoms leave the zero of the shifts with a hole unsure by about 0.04 eV, or 8% of a shift of 0.5 eV. In five defects' cells, a cutoff of 600 eV or four k-points moved r²SCAN's shifts by at most 0.01 eV, or 2% of their mean size. Between gases, such shifts were within about 5% of those of PySCF with all electrons, though each metal had only two or three gases. No larger cell was tried, and no second code has repeated a film. Against hydroxyls' measured O 1s shifts in eight crystalline hydroxides and oxyhydroxides, r²SCAN's were 14% (0.16 eV) off on average, mostly too small, which passes our bar of 25%. LAK's and HSE06's were 12% off. In amorphous InGaZnO₄, ZnGa₂O₄ and ZnAl₂O₄, seven separations of O 1s from a metal's line, less the same in that metal's own oxide, were 92% (0.23 eV) off in r²SCAN, which misses that bar, though the sources themselves scatter by 0.1 to 0.3 eV. The shifts of metal–metal bonds in GaSe and InSe had the right sign and were 33% too small, but are too few for a test. No shift at a vacancy or a hydride was checked. Sites with no such form, which can be most of them, give no value. Two sites that lead to one form count once, and a quantity is over those that have it in all its methods. The methods share their atoms, so they can agree on a difference that is only the sample's scatter."], "members": [{"member": "In:Ga:Zn = 1:0:1, cooled at 10 K/ps", "note": "Over 25 values, with a standard error of about 0.01. In 6, the form is shallow in r²SCAN, and may ionise in a larger cell. In 2, the form leaves a lasting rearrangement of the film. In 1, the form relaxes to another structure in HSE06.", "r²SCAN": 0.03}, {"member": "In:Ga:Zn = 2:1:2, cooled at 10 K/ps", "note": "Over 27 values, with a standard error of about 0.02. In 5, the form is shallow in r²SCAN, and may ionise in a larger cell. In 1, the form leaves a lasting rearrangement of the film.", "r²SCAN": 0.0}, {"member": "In:Ga:Zn = 1:1:1, cooled at 10 K/ps", "note": "Over 64 values, with a standard error of about 0.010. In 6, the form is shallow in r²SCAN, and may ionise in a larger cell. In 7, the form leaves a lasting rearrangement of the film.", "r²SCAN": 0.03}, {"member": "In:Ga:Zn = 1:2:1, cooled at 10 K/ps", "note": "Over 32 values, with a standard error of about 0.01. In 7, the form leaves a lasting rearrangement of the film.", "r²SCAN": 0.0}, {"member": "In:Ga:Zn = 1:4:1, cooled at 10 K/ps", "note": "Over 32 values, with a standard error of about 0.02. In 6, the form leaves a lasting rearrangement of the film. In 1, the form is shallow in r²SCAN, and may ionise in a larger cell.", "r²SCAN": 0.03}]}, {"quantity": "the mean over a film of the change from the perfect film in the number of the cell's O with an initial-state shift of over +0.8 eV at charge +2", "methods_and_checks": ["Plane-wave PAW DFT in VASP 6.6.1, with the potentials In_d, Ga_d_GW, Zn, O and H, at 450 eV, in a periodic amorphous cell of about 72 metal atoms, made self-consistent at the one k-point (¼, ¼, ¼). Each run begins with a rough one in PBEsol, which in a charged cell gives a BRMIX warning, as it starts from neutral atoms. Every run is a single point at a structure that r²SCAN relaxed in our DFT code, in a cell that a learned potential had quenched. A defect's structure is a minimum from a search about one site. It needn't be the lowest there, nor its charge the stable one. The cell has one defect for about 100 O, and a uniform background cancels any charge. Its O are matched to the perfect film's by the least movement, which also names any vacant site, and a distance from the defect is from the nearest of that site and its H. r²SCAN and LAK are meta-GGAs, and HSE06 is a screened hybrid. A shift is a core electron's binding energy, as XPS sees it, less its element's mean in the perfect cell. An initial-state shift has no hole, and is that of the depth of r²SCAN's 1s level, for the metals too. A shift with the hole comes from the cost in total energy of taking an electron from one atom's O 1s, In 3d, Ga 2p or Zn 2p shell and out of the cell, while the valence electrons relax, without spin, and the atoms and the other core electrons are held. That cost less the 1s level's depth is set against its mean over eight O, or two atoms of that metal, drawn at random from the perfect cell, and the difference is added to the initial-state shift. A defect's cell is aligned with the perfect one on the levels of the half of the atoms that lie furthest from the defect. The atoms described are any hydroxyl's O, the nearest metal to any H on metal and, where electrons are trapped, the nearby metal or pair of metals whose spheres gain most s electrons in r²SCAN. Beside an H, those must also match the metals that hold the electrons in our DFT code. If that leaves no O or no metal, the most changed one is added, which is that within 4 Å whose 1s level the defect moves most, up or down. In, Ga and Zn count as bonded to O within 2.65, 2.35 and 2.5 Å, and to H within 2.45, 2.2 and 2.25, and H to O within 1.3. An initial-state shift can have the wrong sign beside a defect: in our first 450 or so defects, r²SCAN's hole added 0.4 to 1.0 eV at a hydroxyl, and took 0.3 to 1.0 eV from a metal with trapped electrons, 0.2 ± 0.1 from a hydride's metal and 0.1 ± 0.2 from an O beside a vacancy. Beside a charged defect that was alone, with no free carriers, the shifts would be roughly 0.2 eV higher for each positive charge and lower for each negative one, which can be 100% of them, and that isn't added. The few drawn atoms leave the zero of the shifts with a hole unsure by about 0.04 eV, or 8% of a shift of 0.5 eV. In five defects' cells, a cutoff of 600 eV or four k-points moved r²SCAN's shifts by at most 0.01 eV, or 2% of their mean size. Between gases, such shifts were within about 5% of those of PySCF with all electrons, though each metal had only two or three gases. No larger cell was tried, and no second code has repeated a film. Against hydroxyls' measured O 1s shifts in eight crystalline hydroxides and oxyhydroxides, r²SCAN's were 14% (0.16 eV) off on average, mostly too small, which passes our bar of 25%. LAK's and HSE06's were 12% off. In amorphous InGaZnO₄, ZnGa₂O₄ and ZnAl₂O₄, seven separations of O 1s from a metal's line, less the same in that metal's own oxide, were 92% (0.23 eV) off in r²SCAN, which misses that bar, though the sources themselves scatter by 0.1 to 0.3 eV. The shifts of metal–metal bonds in GaSe and InSe had the right sign and were 33% too small, but are too few for a test. No shift at a vacancy or a hydride was checked. Sites with no such form, which can be most of them, give no value. Two sites that lead to one form count once, and a quantity is over those that have it in all its methods. The methods share their atoms, so they can agree on a difference that is only the sample's scatter."], "members": [{"member": "In:Ga:Zn = 1:0:1, cooled at 10 K/ps", "note": "Over 32 values, with a standard error of about 0.13. In 11, the form leaves a lasting rearrangement of the film. In 6, the form lies over another that a wider search found at its site. In 3, the form relaxes to another structure in HSE06.", "r²SCAN": 0.19}, {"member": "In:Ga:Zn = 2:1:2, cooled at 10 K/ps", "note": "Over 31 values, with a standard error of about 0.20. In 12, the form leaves a lasting rearrangement of the film. In 7, the form lies over another that a wider search found at its site.", "r²SCAN": 0.65}, {"member": "In:Ga:Zn = 1:1:1, cooled at 10 K/ps", "note": "Over 71 values, with a standard error of about 0.15. In 12, the form lies over another that a wider search found at its site. In 19, the form leaves a lasting rearrangement of the film.", "r²SCAN": 1.42}, {"member": "In:Ga:Zn = 1:2:1, cooled at 10 K/ps", "note": "Over 34 values, with a standard error of about 0.30. In 12, the form leaves a lasting rearrangement of the film. In 4, the form lies over another that a wider search found at its site. In 2, the form relaxes to another structure in HSE06.", "r²SCAN": 1.88}, {"member": "In:Ga:Zn = 1:4:1, cooled at 10 K/ps", "note": "Over 34 values, with a standard error of about 0.26. In 18, the form leaves a lasting rearrangement of the film. In 3, the form lies over another that a wider search found at its site.", "r²SCAN": 1.15}]}, {"quantity": "the mean over a film of the change from the perfect film in the number of the cell's O with an initial-state shift of over +0.8 eV at charge 0", "methods_and_checks": ["Plane-wave PAW DFT in VASP 6.6.1, with the potentials In_d, Ga_d_GW, Zn, O and H, at 450 eV, in a periodic amorphous cell of about 72 metal atoms, made self-consistent at the one k-point (¼, ¼, ¼). Each run begins with a rough one in PBEsol, which in a charged cell gives a BRMIX warning, as it starts from neutral atoms. Every run is a single point at a structure that r²SCAN relaxed in our DFT code, in a cell that a learned potential had quenched. A defect's structure is a minimum from a search about one site. It needn't be the lowest there, nor its charge the stable one. The cell has one defect for about 100 O, and a uniform background cancels any charge. Its O are matched to the perfect film's by the least movement, which also names any vacant site, and a distance from the defect is from the nearest of that site and its H. r²SCAN and LAK are meta-GGAs, and HSE06 is a screened hybrid. A shift is a core electron's binding energy, as XPS sees it, less its element's mean in the perfect cell. An initial-state shift has no hole, and is that of the depth of r²SCAN's 1s level, for the metals too. A shift with the hole comes from the cost in total energy of taking an electron from one atom's O 1s, In 3d, Ga 2p or Zn 2p shell and out of the cell, while the valence electrons relax, without spin, and the atoms and the other core electrons are held. That cost less the 1s level's depth is set against its mean over eight O, or two atoms of that metal, drawn at random from the perfect cell, and the difference is added to the initial-state shift. A defect's cell is aligned with the perfect one on the levels of the half of the atoms that lie furthest from the defect. The atoms described are any hydroxyl's O, the nearest metal to any H on metal and, where electrons are trapped, the nearby metal or pair of metals whose spheres gain most s electrons in r²SCAN. Beside an H, those must also match the metals that hold the electrons in our DFT code. If that leaves no O or no metal, the most changed one is added, which is that within 4 Å whose 1s level the defect moves most, up or down. In, Ga and Zn count as bonded to O within 2.65, 2.35 and 2.5 Å, and to H within 2.45, 2.2 and 2.25, and H to O within 1.3. An initial-state shift can have the wrong sign beside a defect: in our first 450 or so defects, r²SCAN's hole added 0.4 to 1.0 eV at a hydroxyl, and took 0.3 to 1.0 eV from a metal with trapped electrons, 0.2 ± 0.1 from a hydride's metal and 0.1 ± 0.2 from an O beside a vacancy. Beside a charged defect that was alone, with no free carriers, the shifts would be roughly 0.2 eV higher for each positive charge and lower for each negative one, which can be 100% of them, and that isn't added. The few drawn atoms leave the zero of the shifts with a hole unsure by about 0.04 eV, or 8% of a shift of 0.5 eV. In five defects' cells, a cutoff of 600 eV or four k-points moved r²SCAN's shifts by at most 0.01 eV, or 2% of their mean size. Between gases, such shifts were within about 5% of those of PySCF with all electrons, though each metal had only two or three gases. No larger cell was tried, and no second code has repeated a film. Against hydroxyls' measured O 1s shifts in eight crystalline hydroxides and oxyhydroxides, r²SCAN's were 14% (0.16 eV) off on average, mostly too small, which passes our bar of 25%. LAK's and HSE06's were 12% off. In amorphous InGaZnO₄, ZnGa₂O₄ and ZnAl₂O₄, seven separations of O 1s from a metal's line, less the same in that metal's own oxide, were 92% (0.23 eV) off in r²SCAN, which misses that bar, though the sources themselves scatter by 0.1 to 0.3 eV. The shifts of metal–metal bonds in GaSe and InSe had the right sign and were 33% too small, but are too few for a test. No shift at a vacancy or a hydride was checked. Sites with no such form, which can be most of them, give no value. Two sites that lead to one form count once, and a quantity is over those that have it in all its methods. The methods share their atoms, so they can agree on a difference that is only the sample's scatter."], "members": [{"member": "In:Ga:Zn = 1:0:1, cooled at 10 K/ps", "note": "Over 25 values, with a standard error of about 0.09. In 6, the form is shallow in r²SCAN, and may ionise in a larger cell. In 2, the form leaves a lasting rearrangement of the film. In 1, the form relaxes to another structure in HSE06.", "r²SCAN": -0.04}, {"member": "In:Ga:Zn = 2:1:2, cooled at 10 K/ps", "note": "Over 27 values, with a standard error of about 0.18. In 5, the form is shallow in r²SCAN, and may ionise in a larger cell. In 1, the form leaves a lasting rearrangement of the film.", "r²SCAN": -0.3}, {"member": "In:Ga:Zn = 1:1:1, cooled at 10 K/ps", "note": "Over 64 values, with a standard error of about 0.12. In 6, the form is shallow in r²SCAN, and may ionise in a larger cell. In 7, the form leaves a lasting rearrangement of the film.", "r²SCAN": 0.38}, {"member": "In:Ga:Zn = 1:2:1, cooled at 10 K/ps", "note": "Over 32 values, with a standard error of about 0.20. In 7, the form leaves a lasting rearrangement of the film.", "r²SCAN": 0.16}, {"member": "In:Ga:Zn = 1:4:1, cooled at 10 K/ps", "note": "Over 32 values, with a standard error of about 0.18. In 6, the form leaves a lasting rearrangement of the film. In 1, the form is shallow in r²SCAN, and may ionise in a larger cell.", "r²SCAN": 0.19}]}, {"quantity": "the mean over a film of the Ga 2p shift of a metal with a share of the trapped electrons at charge 0, with the hole, in eV", "methods_and_checks": ["Plane-wave PAW DFT in VASP 6.6.1, with the potentials In_d, Ga_d_GW, Zn, O and H, at 450 eV, in a periodic amorphous cell of about 72 metal atoms, made self-consistent at the one k-point (¼, ¼, ¼). Each run begins with a rough one in PBEsol, which in a charged cell gives a BRMIX warning, as it starts from neutral atoms. Every run is a single point at a structure that r²SCAN relaxed in our DFT code, in a cell that a learned potential had quenched. A defect's structure is a minimum from a search about one site. It needn't be the lowest there, nor its charge the stable one. The cell has one defect for about 100 O, and a uniform background cancels any charge. Its O are matched to the perfect film's by the least movement, which also names any vacant site, and a distance from the defect is from the nearest of that site and its H. r²SCAN and LAK are meta-GGAs, and HSE06 is a screened hybrid. A shift is a core electron's binding energy, as XPS sees it, less its element's mean in the perfect cell. An initial-state shift has no hole, and is that of the depth of r²SCAN's 1s level, for the metals too. A shift with the hole comes from the cost in total energy of taking an electron from one atom's O 1s, In 3d, Ga 2p or Zn 2p shell and out of the cell, while the valence electrons relax, without spin, and the atoms and the other core electrons are held. That cost less the 1s level's depth is set against its mean over eight O, or two atoms of that metal, drawn at random from the perfect cell, and the difference is added to the initial-state shift. A defect's cell is aligned with the perfect one on the levels of the half of the atoms that lie furthest from the defect. The atoms described are any hydroxyl's O, the nearest metal to any H on metal and, where electrons are trapped, the nearby metal or pair of metals whose spheres gain most s electrons in r²SCAN. Beside an H, those must also match the metals that hold the electrons in our DFT code. If that leaves no O or no metal, the most changed one is added, which is that within 4 Å whose 1s level the defect moves most, up or down. In, Ga and Zn count as bonded to O within 2.65, 2.35 and 2.5 Å, and to H within 2.45, 2.2 and 2.25, and H to O within 1.3. An initial-state shift can have the wrong sign beside a defect: in our first 450 or so defects, r²SCAN's hole added 0.4 to 1.0 eV at a hydroxyl, and took 0.3 to 1.0 eV from a metal with trapped electrons, 0.2 ± 0.1 from a hydride's metal and 0.1 ± 0.2 from an O beside a vacancy. Beside a charged defect that was alone, with no free carriers, the shifts would be roughly 0.2 eV higher for each positive charge and lower for each negative one, which can be 100% of them, and that isn't added. The few drawn atoms leave the zero of the shifts with a hole unsure by about 0.04 eV, or 8% of a shift of 0.5 eV. In five defects' cells, a cutoff of 600 eV or four k-points moved r²SCAN's shifts by at most 0.01 eV, or 2% of their mean size. Between gases, such shifts were within about 5% of those of PySCF with all electrons, though each metal had only two or three gases. No larger cell was tried, and no second code has repeated a film. Against hydroxyls' measured O 1s shifts in eight crystalline hydroxides and oxyhydroxides, r²SCAN's were 14% (0.16 eV) off on average, mostly too small, which passes our bar of 25%. LAK's and HSE06's were 12% off. In amorphous InGaZnO₄, ZnGa₂O₄ and ZnAl₂O₄, seven separations of O 1s from a metal's line, less the same in that metal's own oxide, were 92% (0.23 eV) off in r²SCAN, which misses that bar, though the sources themselves scatter by 0.1 to 0.3 eV. The shifts of metal–metal bonds in GaSe and InSe had the right sign and were 33% too small, but are too few for a test. No shift at a vacancy or a hydride was checked. Sites with no such form, which can be most of them, give no value. Two sites that lead to one form count once, and a quantity is over those that have it in all its methods. The methods share their atoms, so they can agree on a difference that is only the sample's scatter."], "members": [{"member": "In:Ga:Zn = 2:1:2, cooled at 10 K/ps", "note": "Over 15 values, with a standard error of about 0.07. In 1, the form is shallow in r²SCAN, and may ionise in a larger cell. In 1, the form leaves a lasting rearrangement of the film.", "r²SCAN": -0.33, "LAK": -0.35, "HSE06": -0.36}, {"member": "In:Ga:Zn = 1:1:1, cooled at 10 K/ps", "note": "Over 36 values, with a standard error of about 0.05. In 5, the form leaves a lasting rearrangement of the film. In 3, the form is shallow in r²SCAN, and may ionise in a larger cell.", "r²SCAN": -0.42, "LAK": -0.46, "HSE06": -0.47}, {"member": "In:Ga:Zn = 1:2:1, cooled at 10 K/ps", "note": "Over 38 values, with a standard error of about 0.04. In 7, the form leaves a lasting rearrangement of the film.", "r²SCAN": -0.32, "LAK": -0.35, "HSE06": -0.35}, {"member": "In:Ga:Zn = 1:4:1, cooled at 10 K/ps", "note": "Over 44 values, with a standard error of about 0.04. In 6, the form leaves a lasting rearrangement of the film.", "r²SCAN": -0.36, "LAK": -0.36, "HSE06": -0.39}], "agreement": {"margin": 0.1, "all methods": {"on_each_member's_sign": {"agree": 4, "disagree": 0}, "on_each_pair's_order": {"agree": 0, "disagree": 0, "too_close_to_tell": 6}}, "LAK against r²SCAN": {"on_each_member's_sign": {"agree": 4, "disagree": 0}, "on_each_pair's_order": {"agree": 0, "disagree": 0, "too_close_to_tell": 6}, "mean_difference": -0.0225, "mean_absolute_difference_as_percent_of_the_mean_size": 6.3, "mean_absolute_difference_in_changes_between_members_as_percent_of_their_mean_size": null}, "HSE06 against r²SCAN": {"on_each_member's_sign": {"agree": 4, "disagree": 0}, "on_each_pair's_order": {"agree": 0, "disagree": 0, "too_close_to_tell": 6}, "mean_difference": -0.035, "mean_absolute_difference_as_percent_of_the_mean_size": 9.8, "mean_absolute_difference_in_changes_between_members_as_percent_of_their_mean_size": null}}}, {"quantity": "the mean over a film of the Ga 2p shift of the most changed metal within 4 Å at charge +2, with the hole, in eV", "methods_and_checks": ["Plane-wave PAW DFT in VASP 6.6.1, with the potentials In_d, Ga_d_GW, Zn, O and H, at 450 eV, in a periodic amorphous cell of about 72 metal atoms, made self-consistent at the one k-point (¼, ¼, ¼). Each run begins with a rough one in PBEsol, which in a charged cell gives a BRMIX warning, as it starts from neutral atoms. Every run is a single point at a structure that r²SCAN relaxed in our DFT code, in a cell that a learned potential had quenched. A defect's structure is a minimum from a search about one site. It needn't be the lowest there, nor its charge the stable one. The cell has one defect for about 100 O, and a uniform background cancels any charge. Its O are matched to the perfect film's by the least movement, which also names any vacant site, and a distance from the defect is from the nearest of that site and its H. r²SCAN and LAK are meta-GGAs, and HSE06 is a screened hybrid. A shift is a core electron's binding energy, as XPS sees it, less its element's mean in the perfect cell. An initial-state shift has no hole, and is that of the depth of r²SCAN's 1s level, for the metals too. A shift with the hole comes from the cost in total energy of taking an electron from one atom's O 1s, In 3d, Ga 2p or Zn 2p shell and out of the cell, while the valence electrons relax, without spin, and the atoms and the other core electrons are held. That cost less the 1s level's depth is set against its mean over eight O, or two atoms of that metal, drawn at random from the perfect cell, and the difference is added to the initial-state shift. A defect's cell is aligned with the perfect one on the levels of the half of the atoms that lie furthest from the defect. The atoms described are any hydroxyl's O, the nearest metal to any H on metal and, where electrons are trapped, the nearby metal or pair of metals whose spheres gain most s electrons in r²SCAN. Beside an H, those must also match the metals that hold the electrons in our DFT code. If that leaves no O or no metal, the most changed one is added, which is that within 4 Å whose 1s level the defect moves most, up or down. In, Ga and Zn count as bonded to O within 2.65, 2.35 and 2.5 Å, and to H within 2.45, 2.2 and 2.25, and H to O within 1.3. An initial-state shift can have the wrong sign beside a defect: in our first 450 or so defects, r²SCAN's hole added 0.4 to 1.0 eV at a hydroxyl, and took 0.3 to 1.0 eV from a metal with trapped electrons, 0.2 ± 0.1 from a hydride's metal and 0.1 ± 0.2 from an O beside a vacancy. Beside a charged defect that was alone, with no free carriers, the shifts would be roughly 0.2 eV higher for each positive charge and lower for each negative one, which can be 100% of them, and that isn't added. The few drawn atoms leave the zero of the shifts with a hole unsure by about 0.04 eV, or 8% of a shift of 0.5 eV. In five defects' cells, a cutoff of 600 eV or four k-points moved r²SCAN's shifts by at most 0.01 eV, or 2% of their mean size. Between gases, such shifts were within about 5% of those of PySCF with all electrons, though each metal had only two or three gases. No larger cell was tried, and no second code has repeated a film. Against hydroxyls' measured O 1s shifts in eight crystalline hydroxides and oxyhydroxides, r²SCAN's were 14% (0.16 eV) off on average, mostly too small, which passes our bar of 25%. LAK's and HSE06's were 12% off. In amorphous InGaZnO₄, ZnGa₂O₄ and ZnAl₂O₄, seven separations of O 1s from a metal's line, less the same in that metal's own oxide, were 92% (0.23 eV) off in r²SCAN, which misses that bar, though the sources themselves scatter by 0.1 to 0.3 eV. The shifts of metal–metal bonds in GaSe and InSe had the right sign and were 33% too small, but are too few for a test. No shift at a vacancy or a hydride was checked. Sites with no such form, which can be most of them, give no value. Two sites that lead to one form count once, and a quantity is over those that have it in all its methods. The methods share their atoms, so they can agree on a difference that is only the sample's scatter."], "members": [{"member": "In:Ga:Zn = 2:1:2, cooled at 10 K/ps", "note": "Over 4 values, with a standard error of about 0.10. In 3, the form lies over another that a wider search found at its site. In 1, the form leaves a lasting rearrangement of the film.", "r²SCAN": 0.46, "LAK": 0.48, "HSE06": 0.5}, {"member": "In:Ga:Zn = 1:1:1, cooled at 10 K/ps", "note": "Over 11 values, with a standard error of about 0.12. In 5, the form leaves a lasting rearrangement of the film. In 1, the form lies over another that a wider search found at its site.", "r²SCAN": 0.49, "LAK": 0.49, "HSE06": 0.54}, {"member": "In:Ga:Zn = 1:2:1, cooled at 10 K/ps", "note": "Over 16 values, with a standard error of about 0.08. In 6, the form leaves a lasting rearrangement of the film. In 2, the form lies over another that a wider search found at its site. In 1, the form relaxes to another structure in HSE06.", "r²SCAN": 0.58, "LAK": 0.59, "HSE06": 0.63}, {"member": "In:Ga:Zn = 1:4:1, cooled at 10 K/ps", "note": "Over 21 values, with a standard error of about 0.09. In 11, the form leaves a lasting rearrangement of the film. In 1, the form lies over another that a wider search found at its site.", "r²SCAN": 0.39, "LAK": 0.4, "HSE06": 0.43}], "agreement": {"margin": 0.17, "all methods": {"on_each_member's_sign": {"agree": 4, "disagree": 0}, "on_each_pair's_order": {"agree": 1, "disagree": 0, "too_close_to_tell": 5}}, "LAK against r²SCAN": {"on_each_member's_sign": {"agree": 4, "disagree": 0}, "on_each_pair's_order": {"agree": 1, "disagree": 0, "too_close_to_tell": 5}, "mean_difference": 0.01, "mean_absolute_difference_as_percent_of_the_mean_size": 2.1, "mean_absolute_difference_in_changes_between_members_as_percent_of_their_mean_size": null}, "HSE06 against r²SCAN": {"on_each_member's_sign": {"agree": 4, "disagree": 0}, "on_each_pair's_order": {"agree": 1, "disagree": 0, "too_close_to_tell": 5}, "mean_difference": 0.045, "mean_absolute_difference_as_percent_of_the_mean_size": 9.4, "mean_absolute_difference_in_changes_between_members_as_percent_of_their_mean_size": null}}}]}